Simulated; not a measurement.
{"formula": "Nd2Rh3Ge5", "space_group": "Ibam", "property": "Bader charges", "method": {"name": "r²SCAN, with Bader's analysis of the density", "program": "our DFT code", "known_error": "In our tests on ten compounds of lanthanides with 4f in the core, our DFT code's charge on the lanthanide was 0.03 to 0.08 e higher than VASP's, and no other element's differed by more."}, "notes": ["Sites are numbered by element in the order of the structure's list, and are given only where an element's atoms differ by 0.05 e or more.", "A Bader charge is not an oxidation state: in a salt it's usually smaller, and in an alloy it also counts how the atoms share the space.", "Our own script averages the atoms' charges, and gives any maximum of the density on a bond between two like atoms of a non-metal or metalloid to those atoms.", "Electrons between the atoms, as in an electride, count as an atom's unless the density has a maximum there.", "The remaining notes are on the crystal's structure and ground state.", "Nd is calculated as trivalent, with its 4f electrons held in the core, so their moment and levels are left out. Its PAW file is pslibrary's, regenerated with an added f projector that was set by agreement with VASP."], "caution": "The crystal's structure or ground state is in some doubt; see the notes after the results.", "structure": {"cell": {"a": 10.092, "b": 12.023, "c": 6.048}, "sites": [["Nd", "8j", 0.2311, 0.3673, 0], ["Rh", "4a", 0, 0, 0.25], ["Rh", "8j", 0.1069, 0.6404, 0], ["Ge", "4b", 0.5, 0, 0.25], ["Ge", "8g", 0, 0.2235, 0.25], ["Ge", "8j", 0.1589, 0.1, 0]], "relaxed_in": "r²SCAN", "starting_structure": "a measured one from the Crystallography Open Database"}, "values": {"mean_charges_e": {"Nd": 1.59, "Rh": -0.82, "Ge": -0.14}, "charges_of_unlike_sites_e": {"Rh1": -0.63, "Rh2": -0.92, "Ge1": -0.06, "Ge2": -0.14, "Ge3": -0.18}, "mean_basin_volumes_Å3": {"Nd": 19.2, "Rh": 19.5, "Ge": 17.3}}, "ground_state": {"method": "r²SCAN", "program": "our DFT code", "energy_above_hull_meV_per_atom": 0, "magnetic_order_without_4f_moments": "antiferromagnetic", "kind_of_order_is_decided_in_this_method": false}, "notes_on_the_results": {"notes": ["The remaining notes are on the crystal's structure and ground state.", "The crystal's relaxation began in space group C2/c with 20 atoms in the primitive cell, and ended within 0.03 Å of the higher symmetry of space group Ibam.", "The magnetic order is undecided, since the lowest states are too close to rank with confidence. DFT often gives a metal weak moments, outside its 4f shells, that the real one lacks, so this one's may not be real. In the real crystal, ordered 4f spins can induce such weak moments, and set their order."]}, "run_times": {"this_property": ["Our DFT code, r²SCAN single point with Bader charges (40 atoms, 128 k-points, spin-polarised): 15 min on 16 vCPUs (AMD EPYC)."]}}